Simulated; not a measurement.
{"formula": "CaCuScSeS2", "space_group": "Cmcm", "property": "band gap", "method": {"name": "HSE06, without phonons or spin–orbit coupling, but for the values that name the coupling", "program": "dft", "known_error": "In our tests on 80 compounds of Cu or Ag, HSE06 missed the measured gap by 0.35 eV on average, and was usually too narrow."}, "notes": ["Coordinates of k are in the reciprocal axes of the conventional cell."], "values": {"band_gap_eV": 1.69, "gap_type": "indirect", "valence_top_at": "Γ", "conduction_bottom_at": "zone-boundary point k = (0, 1, 0)", "least_direct_gap_eV": 1.78, "least_direct_gap_at": "zone-boundary point k = (0, 1, 0)", "band_gap_with_spin_orbit_eV": 1.66}, "structure": {"cell": {"a": 3.777, "b": 12.76, "c": 10.043}, "sites": [["Ca", "4c", 0, 0.2313, 0.25], ["Cu", "4c", 0, 0.5256, 0.25], ["Sc", "4a", 0, 0, 0], ["Se", "4c", 0, 0.9073, 0.25], ["S", "8f", 0, 0.3691, 0.5677]], "relaxed_in": "r²SCAN", "starting_structure": "a calculated one from the Open Quantum Materials Database"}, "ground_state": {"method": "r²SCAN", "program": "dft", "energy_above_hull_meV_per_atom": 33, "band_gap_eV": 1.03, "magnetic_order": "none"}, "notes_on_the_results": {"notes": ["The gap with spin–orbit coupling is HSE06's, less the 0.03 eV that the coupling takes from the gap in r²SCAN on this structure."]}, "run_times": {"this_property": ["HSE06 single point with band energies (12 atoms, 96 k-points, bands at 3 k-points): 46 s on 16 vCPUs (AMD EPYC).", "r²SCAN+SOC single point with band energies (12 atoms, 48 k-points, with a search for the band edges over many further k-points): 13 s on 16 vCPUs (AMD EPYC).", "Together these used 16 vCPU-minutes.", "Of these, the runs added for a study of the band edges with spin–orbit coupling (methods run: r²SCAN+SOC) used 3.5 vCPU-minutes.", "A calculation may also rest on runs that weren't added for it."]}}